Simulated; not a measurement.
{"formula": "BaTiS3", "space_group": "Cc", "property": "orbital make-up of the electronic states", "method": {"name": "r²SCAN, with Löwdin's projections of the states", "program": "our DFT code", "known_error": "In our tests on 61 crystals, our DFT code and VASP agreed within 0.05 eV on a centre and 1 point on a share nine times in ten, but another choice of orbitals often changes a share by 10 to 60% of itself, and typically moves a centre by 0.1 eV, or by 0.3 for an early metal's d and 0.7 for a metal's p."}, "notes": ["Our DFT code projects the states on free atoms' orbitals, made orthogonal by Löwdin's method, and our own script averages over energy, so counts and shares are approximate.", "A shell's centre is the mean energy of the middle 80% of its filled states, over all its element's atoms, and its marks are the means around their 10% and 90% points. Its count includes its share of the bonds, so a formally empty shell has one too.", "Energies are from the valence-band top, and states are counted down to −17 eV. A shell may have gaps between its marks, so its centre is a mean and needn't be a level. Weight in a distant band can pull a mark far out, and the centre too.", "The shares of the highest filled and the lowest empty state are means over any states that are degenerate with them. Those within 0.3 eV can differ, since a flatter band nearby can outweigh that state.", "The rest of the states lies in shells that aren't named, such as most elements' outer s, or in no orbital, as between the atoms. Most metals' empty p shells aren't projected on, so their neighbours' counts and shares take in part of that weight.", "The empty d shell of Ba is projected on for the shares, and not for the counts.", "The d shell of Ba is wide enough to take in part of the neighbours' states, so its weight in the filled states can be too high.", "These states are calculated without spin–orbit coupling, which would split Ba 5p."], "structure": {"cell": {"a": 6.837, "b": 11.795, "c": 5.933, "beta": 97.62}, "sites": [["Ba", "4a", 0, 0.1708, 0], ["Ti", "4a", 0.0072, 0.4777, 0.7136], ["S", "4a", 0.0043, 0.324, 0.4917], ["S", "4a", 0.2522, 0.4251, 0.0352], ["S", "4a", 0.2633, 0.0747, 0.4579]], "relaxed_in": "r²SCAN", "starting_structure": "a calculated one from the Alexandria database"}, "values": {"filled_shells": {"Ba 5p": {"electrons_per_atom": 6.0, "centre_eV": -12.62, "lower_mark_eV": -13.2, "upper_mark_eV": -11.7}, "Ti 3d": {"electrons_per_atom": 2.7, "centre_eV": null, "lower_mark_eV": null, "upper_mark_eV": -1.1}, "S 3p": {"electrons_per_atom": 4.9, "centre_eV": -2.3, "lower_mark_eV": -3.8, "upper_mark_eV": -0.7}}, "shares_within_0.3_eV_of_the_valence_band_top_percent": {"S 3p": 93, "Ti 3d": 3, "Ba 5d": 2, "the rest": 2}, "shares_within_0.3_eV_of_the_conduction_band_bottom_percent": {"Ti 3d": 65, "S 3p": 27, "Ba 5d": 4, "the rest": 4}, "shares_of_the_highest_filled_state_percent": {"S 3p": 97, "Ba 5d": 1, "Ti 3d": 1, "the rest": 1}, "shares_of_the_lowest_empty_state_percent": {"Ti 3d": 62, "S 3p": 30, "Ba 5d": 4, "the rest": 3}}, "ground_state": {"method": "r²SCAN", "program": "our DFT code", "energy_above_hull_meV_per_atom": 0, "magnetic_order": "none"}, "notes_on_the_results": {"notes": ["Part of Ti 3d lies far down, among the s bands, which pull its lower mark down to −7.5 eV, and can pull its centre too, which comes out at −2.74 eV, so neither is given as a value.", "The highest energy at which Ba 5p holds most of the states is −12.24 eV, with no empty range between that and the next filled states.", "The remaining notes are on the crystal's structure and ground state.", "At its size, the gap in r²SCAN is typically 20 to 40% too narrow, by our tests, and can be under half the real one."]}, "run_times": {"this_property": ["Our DFT code, r²SCAN single point with density of states, 2 runs (10 atoms, 5×5×5 k-mesh, 10×10×10 k-mesh for the density of states): 46 to 50 s each on 16 vCPUs (AMD EPYC).", "Of these, the runs added for the analysis of the shells (methods run: r²SCAN) used 12 vCPU-minutes.", "Of these, the runs added for the analysis of the band edges (methods run: r²SCAN) used 13 vCPU-minutes.", "A calculation may also rest on runs that weren't added for it."]}}